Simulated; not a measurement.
{"title": "A matched pair for the selective deposition of SiO₂: SiH₂(NEt₂)₂, with no inhibitor, on Ru(0001) and on SiO₂", "precursor": "SiH₂(NEt₂)₂ [bis(diethylamino)silane]", "series": ["Selective deposition: SiH₂(NEt₂)₂ [bis(diethylamino)silane], with no inhibitor, on two surfaces. The first is each member in turn, and the second is amorphous SiO₂ with 4.1 OH per nm²", "Selective deposition: each precursor, with no inhibitor, on two surfaces. The first is bare Ru(0001), and the second is amorphous SiO₂ with 4.1 OH per nm²"], "method": "Plane-wave PAW DFT, on periodic slabs. Learned potentials quenched any glass and proposed the poses and paths, and r²SCAN+rVV10 refined the lowest, so it gives the structures, bond lengths and charges. The other functionals' energies are single points on those structures, with hybrids only where the slab has a gap. A lower pose or path may exist, and only a few sorts of first reaction were searched.", "known_errors": "Such calculations failed our test of whether they predict a measured selectivity. A kinetic rule, which we fixed beforehand, turned their energies into a call of growth on one surface, on the other, or with no selectivity. It was right for 22 of 50 published cases (44%), where always saying “no selectivity” is right for 25. Of the 25 selective cases it got 6 and had 3 backwards, and it called 9 of the other 25 selective. Where all the functionals agreed it was right for 19 of 38. On 24 further cases it got 11, as does that same guess. This tests the slabs, the energies and that rule together, and says nothing of any one energy's accuracy. The simpler comparisons of rates that are given here weren't tested themselves, and neither they nor the methods' agreement should be read as a forecast of whether or where a film grows. Each surface is one small, ideal patch, which is taken to stay as it is. A rate is that of the most reactive site that was found, however scarce, so a face with few such sites can seem as reactive as one with many. Steps, grain boundaries, dirt, later reactions, the precursor's decomposition in the gas and the growth of nuclei are left out, so a ratio of first steps' rates isn't a film's selectivity. This method's transition states missed our check against measurements: r²SCAN+rVV10 put 18 of 19, mostly of small molecules on silicon and metals, lower against the gas than experiments do, and was off by 0.38 eV on average (76% of their mean size, or 3.7 decades in a rate at 250 °C), and rev-vdW-DF2 by 0.30 eV (59%). A second check judged r²SCAN+rVV10's mean errors by pass marks that we fixed beforehand. Its measurements are mostly of small molecules, and its desorptions mostly of weakly bound ones, near 200 K. The 55 free-energy barriers to desorption from metals were 22% off, mostly too high, which passes, but is no better than guessing one value for all (rev-vdW-DF2 was 30% off, mostly too low, and misses). Without Au and Ag r²SCAN+rVV10's error is 32%, which would miss. The 31 on bare oxides and graphite were 18% off, which passes (rev-vdW-DF2 was 29% off, and misses). The 20 prefactors of desorption were 1.5 decades off, mostly too high, which only just passes, but is no better than guessing one value for all. The 16 free-energy barriers to a first reaction on metals were 26% off, mostly too low, which misses (rev-vdW-DF2 was 26% off, mostly too low, and misses). The 14 free-energy barriers to a layer's decomposition on metals were 51% off, mostly too high, which misses, and is no better than guessing one value for all (rev-vdW-DF2 was 50% off, and misses). The worst was four times too high, in a perfect layer that left its fragments no free site, and 3 more layers gave no value. The 10 chances that a precursor reacts at a collision were 4.2 decades off, too high in 8, which misses, and is no better than guessing one value for all (rev-vdW-DF2 was 4.0 decades off, too high in 8, and misses). About half of those references are our estimates from the dose that saturates a face, whereas the calculation is for its best site. The 12 chances that H₂ or CH₄ reacts at a collision with a metal were 1.6 decades off, too high in 12, which passes (rev-vdW-DF2 was 1.0 decades off, too high in 10, and passes). The 43 full layers' densities were 27% off, which misses. On metals the outcome was right for 42 of 43 molecules that react on heating, and 18 of 27 that leave whole, which misses. Another 5 of its slowest cases hadn't ended. No rate was checked for a precursor of Mo, Ru or Hf, on a native oxide, or for any precursor on a layer. The SiO₂ slab isn't in its lowest form. The values here count from the slab as it was prepared, unless they say otherwise.", "definitions": "Energies are electronic ones, in eV, with no zero-point term. A binding energy, a top and a reaction energy count from the surface and the molecule apart, and are negative where they lie lower. A reaction's top is its highest saddle, or what stands in for one, and its products may lie higher still. Its barrier is that top above the whole molecule's bound state, as it's given. No barrier was searched between that state and the gas or a path's start, so the desorption barrier is taken as the binding's size. A reaction's values are those of the site where its path was followed, and its product may lie lower at another. A table of the fastest reaction's rates takes each method's own fastest at each temperature. A star marks what is bound to the surface, and ·H a molecule or ligand that has taken up a hydrogen.", "rates": {"about": "Rates are by transition-state theory, from each named method's energies on r²SCAN+rVV10's structures, with a value for each temperature. The spread is the range of the methods' logarithms. rev-vdW-DF2 and optB88-vdW are close kin, so their agreement shows little. Gases are ideal, with their translation, rigid rotation, symmetry number and spin. Calculated vibrations are r²SCAN+rVV10's harmonic ones, of the whole molecule and of the surface's light atoms that it engages. A small imaginary one counts as real, and any under 50 cm⁻¹ is raised to that. Estimated vibrations come from a rule of ours, which turns a gas's rigid motions into soft vibrations and is fitted to calculated ones, so their prefactors are only typical ones. On 919 calculated states, most of them outside that fit, it misses the free energy's thermal part by 12% on average (about 13-fold in a rate at 280 °C), and by far more with bulky ligands, so it's shifted to match a like calculated state where there is one. Every site is taken to cover 0.2 nm², to match the calculated one, to ignore its neighbours and to trap each molecule that strikes it while it's empty. Desorption follows from that by detailed balance. “At once” marks a constant over kT/h, about 10¹³ s⁻¹, where this theory fails and no spread is given. A reaction's rate is how fast an unreacted site is converted for good, if that were its only reaction. A product can fall back until its by-product leaves, or until a further step uses it up, which is assumed to take a second. Only the time that a site spends unreacted is counted, so a rate can exceed that step's. A reaction with no barrier, whose product lies below the bound molecule, is taken straight from the gas, with no wait as that molecule, so its rate is an upper limit. An H atom that splits off an arriving molecule on a metal is assumed not to return. The rate includes the wait for a molecule, so it can't exceed the collisions, and methods that all reach that limit may still differ on the barrier. Tunnelling, other conformers and a weakly bound molecule's free gliding are left out, so the spread isn't the whole error. These are single steps on an ideal face, and not rates of growth.", "celsius": [150, 250, 350], "pressures_Pa": {"precursor": 10}}, "surfaces": {"Ru(0001)": {"is": "bare Ru(0001)", "work_function_eV": {"r²SCAN+rVV10": 5.14}}, "SiO₂": {"is": "amorphous SiO₂ with 4.1 OH per nm²", "note": "This is one patch of 1.5 nm² of one glass, whose sites differ from each other and from other patches'. It has strained small rings, and hollows about 5 Å deep.", "its_form_here": "These are the values of another form of the surface, 0.02 eV below the prepared one in r²SCAN+rVV10, to which it relaxed once a molecule was taken off.", "slab's_band_edges_from_the_vacuum_eV": {"r²SCAN+rVV10": {"highest_filled": -7.94, "lowest_empty": -1.73}, "HSE06-D3(BJ)": {"highest_filled": -8.88, "lowest_empty": -1.54}}}}, "precursor_on_the_clean_surfaces": {"Ru(0001)": {"cell": "1.57 nm², 100 atoms before the gas, 3×3 k-points and 510 eV", "doubts": ["Some of these results are doubtful; see the notes after them."], "whole_molecule": {"held_by": "no bond or hydrogen bond, going by distances", "shortest_distances_Å": {"its H to the face's Ru": 1.98}, "its_most_stretched_bond": "C–H, by 4%", "bader_charge_of_the_bound_molecule_e": 0.1, "binding_energy_eV": {"r²SCAN+rVV10": -1.57, "rev-vdW-DF2": -1.21, "optB88-vdW": -1.36, "spread": "0.36 eV (23%)"}, "vibrations": "calculated", "desorption": {"log10_prefactor_per_second_at_250_C": 19.3, "log10_rate_constant_per_second": {"r²SCAN+rVV10": [0.1, 3.8, 6.2], "rev-vdW-DF2": [4.3, 7.2, 9.1], "optB88-vdW": [2.6, 5.8, 8.0], "spread": [4.2, 3.4, 2.9]}}}, "fastest_reaction_by_r²SCAN+rVV10_at_250_C": {"equation": "SiH₂(NEt₂)₂ → SiH(NEt₂)₂* + H*", "doubts": ["Some of these results are doubtful; see the notes after them."], "sort": "scission of its Si–H bond", "bader_charge_of_the_gas's_atoms_at_its_end_e": 0.05, "reaction_energy_eV": {"r²SCAN+rVV10": -4.44, "rev-vdW-DF2": -3.83, "optB88-vdW": -3.69, "spread": "0.75 eV (17%)"}, "vibrations": "calculated", "notes_on_the_results": {"doubts": ["No barrier was found on the path to its product, so its rate is an upper limit."]}}, "log10_rate_of_the_fastest_reaction_per_site_per_second": {"r²SCAN+rVV10": [4.3, 4.2, 4.2], "rev-vdW-DF2": [4.3, 4.2, 4.2], "optB88-vdW": [4.3, 4.2, 4.2], "spread": [0.0, 0.0, 0.0]}, "other_reactions": [{"equation": "SiH₂(NEt₂)₂ → C₈H₂₁N₂Si* + H*, by C–H scission", "doubts": ["Some of these results are doubtful; see the notes after them."], "r²SCAN+rVV10": {"top_eV": -3.67, "reaction_energy_eV": -4.32}, "notes_on_the_results": {"doubts": ["Another proposed path, which might be lower, came to nothing in DFT."]}}], "notes_on_the_results": {"doubts": ["One of its paths starts from a minimum at about -4.3 eV in r²SCAN+rVV10, which lies below the bound molecule but wasn't counted as whole. A molecule that settles there is held more firmly, and may face higher barriers, than is given."]}}, "SiO₂": {"cell": "1.45 nm², 101 atoms before the gas, 1×1 k-points and 540 eV", "whole_molecule": {"held_by": "1 hydrogen bond between its N and the face's H", "shortest_distances_Å": {"its N to the face's H": 1.64}, "its_most_stretched_bond": "Si–N, by 3%", "bader_charge_of_the_bound_molecule_e": 0.12, "binding_energy_eV": {"r²SCAN+rVV10": -1.17, "rev-vdW-DF2": -1.11, "optB88-vdW": -1.46, "HSE06-D3(BJ)": -1.25, "ωB97M-V": -1.16, "spread": "0.35 eV (30%)"}, "vibrations": "calculated", "desorption": {"log10_prefactor_per_second_at_250_C": 19.6, "log10_rate_constant_per_second": {"r²SCAN+rVV10": [6.8, 9.2, 10.9], "rev-vdW-DF2": [7.4, 9.7, 11.3], "optB88-vdW": [3.2, 6.4, 8.5], "HSE06-D3(BJ)": [5.7, 8.4, 10.2], "ωB97M-V": [6.8, 9.3, 10.9], "spread": [4.2, 3.3, 2.8]}}}, "fastest_reaction_by_r²SCAN+rVV10_at_250_C": {"equation": "O–H* + SiH₂(NEt₂)₂ → O–SiH₂(NEt₂)* + HNEt₂", "doubts": ["Some of these results are doubtful; see the notes after them."], "sort": "exchange of its NEt₂ with the face's O–H", "lengths_at_its_top_Å": {"O–H, parting": 1.36, "H–N, forming": 1.03, "Si–O, forming": 2.29}, "barrier_eV": {"r²SCAN+rVV10": 0.17, "rev-vdW-DF2": 0.18, "optB88-vdW": 0.25, "HSE06-D3(BJ)": 0.27, "ωB97M-V": 0.19, "spread": "0.10 eV (59%)"}, "top_eV": {"r²SCAN+rVV10": -1.0, "rev-vdW-DF2": -0.94, "optB88-vdW": -1.21, "HSE06-D3(BJ)": -0.98, "ωB97M-V": -0.97, "spread": "0.27 eV (27%)"}, "reaction_energy_with_the_by_product_in_the_gas_eV": {"r²SCAN+rVV10": -0.92, "rev-vdW-DF2": -0.85, "optB88-vdW": -0.97, "HSE06-D3(BJ)": -0.94, "ωB97M-V": -0.92, "spread": "0.12 eV (13%)"}, "the_same_with_the_product_settled_to_a_lower_form_which_the_rates_do_not_use_eV": {"r²SCAN+rVV10": -1.19, "rev-vdW-DF2": -1.11, "optB88-vdW": -1.37, "HSE06-D3(BJ)": -1.25, "ωB97M-V": -1.25, "spread": "0.26 eV (22%)"}, "desorption_barrier_of_the_by_product_eV": {"r²SCAN+rVV10": 0.46, "rev-vdW-DF2": 0.42, "optB88-vdW": 0.7, "HSE06-D3(BJ)": 0.55, "ωB97M-V": 0.56, "spread": "0.28 eV (61%)"}, "vibrations": "calculated", "log10_prefactor_per_second_at_250_C": 11.1, "notes_on_the_results": {"doubts": ["An approximate top stands in for its transition state, so its rate is rough.", "Its top is a saddle that a separate search of ours found, and wasn't converged again here."]}}, "log10_rate_of_the_fastest_reaction_per_site_per_second": {"r²SCAN+rVV10": [4.3, 3.9, 2.8], "rev-vdW-DF2": [4.3, 3.5, 2.3], "optB88-vdW": [4.3, 4.2, 4.0], "HSE06-D3(BJ)": [4.3, 3.8, 2.7], "ωB97M-V": [4.3, 3.7, 2.6], "spread": [0.0, 0.7, 1.7]}, "other_reactions": [{"equation": "O–H* + SiH₂(NEt₂)₂ → O–SiH(NEt₂)₂* + H₂", "r²SCAN+rVV10": {"top_eV": 0.21, "reaction_energy_with_the_by_product_in_the_gas_eV": -1.98}}]}}, "comparison": {"about": "These are calculated steps on ideal slabs, and no forecast of whether or where a film grows, even where the methods agree. A rule that we built on such steps called 22 of 50 published cases of selective deposition rightly (44%), where always saying “no selectivity” gets 25. What follows comes from the same states as the rates above. The precursor's uptake is how often an empty site gains it for at least a second. Where the bound molecule stays that long, every collision is assumed to count, less any that a calculated saddle before that state turns back. Otherwise it's the collisions times the chance of its likeliest reaction that leaves its central atom there. It has a range where a product can fall back or carry that atom off, or where the whole molecule, if it ignored its neighbours, would fill most sites but leaves within a second, as the further step that uses that state up takes a second or no time. Where r²SCAN+rVV10 has a by-product leave within that second, its calculated exit is the further step, and gives no range.", "log10_of_the_precursor's_uptake_on_Ru(0001)_over_that_on_SiO₂": {"r²SCAN+rVV10": [0.0, 0.3, 1.4], "rev-vdW-DF2": [0.0, 0.7, 1.9], "optB88-vdW": [0.0, 0.0, 0.2], "spread": [0.0, 0.7, 1.7]}, "at_250_C": "By r²SCAN+rVV10, on Ru(0001) the precursor is taken up by reacting (SiH₂(NEt₂)₂ → SiH(NEt₂)₂* + H*), at about 10^4 s⁻¹. On Ru(0001) DFT didn't search for a barrier on the way to that path's start, so the rate may be too high. On SiO₂ the precursor is taken up by reacting (O–H* + SiH₂(NEt₂)₂ → O–SiH₂(NEt₂)* + HNEt₂), at very roughly 10^4 s⁻¹. On SiO₂ the top is approximate, so the rate is rough. On SiO₂ part of that reaction's way has no calculated top, so the rate may be too high. Its calculated uptake is within tenfold on the two by all 3 methods. It's over 1 s⁻¹ on both by all 3 methods."}, "run_times": {"about": "Measured hours of all the calculations that this pair draws on, most of which other records share. A card is a GPU.", "programs": ["dft", "dft", "PET-MAD-S 1.6.0", "simple-dftd3 1.7"], "r²SCAN+rVV10": {"core_hours": 791.04}, "rev-vdW-DF2": {"core_hours": 66.2}, "optB88-vdW": {"core_hours": 48.03}, "HSE06-D3(BJ)": {"core_hours": 2.39, "card_hours": 0.06}, "ωB97M-V": {"core_hours": 5.04, "card_hours": 0.12}, "searches, and other runs": {"core_hours": 144.37, "card_hours": 0.08}}}